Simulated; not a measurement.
{"formula": "Na2Ti2Sb2O", "space_group": "I4/mmm", "property": "relaxed structure and ground state", "method": {"name": "r²SCANh", "program": "dft", "in_general": "The crystal is relaxed with density functional theory in a plane-wave PAW code, using r²SCANh, a hybrid of r²SCAN with a tenth of exact exchange, with spin. DFT starts from a learned potential's guess (PET-MAD or PET-OMat) where that lies near the starting structure, and from the starting structure too where the guess goes far. A few collinear magnetic orders are tried wherever a moment survives, and the relaxation keeps the starting symmetry unless such an order lowers it. All this is at 0 K, for perfectly ordered crystals, without zero-point energy, spin–orbit coupling, a Hubbard U or long-range dispersion forces. Here r²SCAN relaxes each crystal first and searches its magnetic orders. r²SCANh then relaxes it again on a coarser k-mesh, and its energy is corrected to the usual mesh by the change that r²SCAN shows between the two. That leaves an error of about 2 meV per atom in an insulator, and up to 20 in a metal. Where both functionals give a crystal no moments and a gap of over 0.15 eV, and r²SCAN shows that the coarser mesh displaces its structure, that is corrected in the same way."}, "notes": ["r²SCANh began from r²SCAN's result, and ran on a coarser k-mesh. Its energy is corrected to the usual mesh by the change that r²SCAN shows between the two, which in a metal leaves it uncertain by 5 to 20 meV per atom."], "caution": "Some of these results are doubtful; see the notes after them.", "values": {"volume_Å3_per_atom": 20.46, "density_g_per_cm3": 4.65, "band_gap_eV": 0.0, "magnetic_order": "antiferromagnetic", "net_spin_moment_μB_per_formula_unit": 0.0, "largest_atomic_spin_moment_μB": 0.65}, "structure": {"cell": {"a": 4.164, "c": 16.519}, "sites": [["Na", "4e", 0, 0, 0.1812], ["Ti", "4c", 0, 0.5, 0], ["Sb", "4e", 0, 0, 0.3789], ["O", "2a", 0, 0, 0]], "relaxed_in": "r²SCANh", "starting_structure": "a measured one from the Crystallography Open Database", "before_relaxation": {"space_group": "I4/mmm", "cell": {"a": 4.153, "c": 16.56}, "sites": [["Na", "4e", 0, 0, 0.1812], ["Ti", "4c", 0, 0.5, 0], ["Sb", "4e", 0, 0, 0.3785], ["O", "2a", 0, 0, 0]]}}, "measured": ["Measured at an unlisted temperature: a = 4.153 Å and c = 16.560 Å (Ozawa et al., Journal of Solid State Chemistry 153, 275, 2000; COD 1521710). The relaxed volume is 0.3% larger. In the measured cell, the relaxed fractional coordinates put every atom within 0.01 Å of its measured place."], "notes_on_the_results": {"notes": ["Relaxed Na₂Ti₂Sb₂O: space group I4/mmm, 7 atoms in the primitive cell, 20.46 Å³ per atom, 4.65 g/cm³", "Neighbours: Na has 1 O at 2.99 Å and 5 Sb (4 at 3.11 and 1 at 3.27 Å). Ti has 2 O at 2.08 Å (180° apart), 4 Sb at 2.89 Å and 4 Ti at 2.94 Å. Sb has 4 Ti at 2.89 Å and 5 Na (4 at 3.11 and 1 at 3.27 Å). O has 4 Ti at 2.08 Å and 2 Na at 2.99 Å [OTi₄ square]. The shortest Na–Ti distance is 3.65 Å and Na–Na 3.72 Å.", "Formation energy: −1.292 eV per atom, from bcc Na (space group Im-3m), hcp Ti (space group P6_3/mmc), rhombohedral Sb (space group R-3m) and O₂ molecules.", "Magnetism: undecided, since r²SCANh can't rank its best parallel and opposed orders. The results here are for the one that is antiferromagnetic, with no net moment. Spins are opposed in half of the Ti–Ti pairs at 2.94 Å and in half at 4.16 Å. The pairs that O bridges at over 140° are Ti–O–Ti at 4.16 Å (180°), all opposed. The moments within atomic spheres, whose radii are about 0.4 of each atom's shortest bond and so grow with it, are Ti ±0.65; Sb ±0.05 and 0.00 μB. r²SCAN searched the magnetic orders from nine collinear starts, and its best with opposed spins was then relaxed in r²SCANh, as were parallel spins. In r²SCANh it lies 10.9 meV per Ti below them, give or take 70 on these k-meshes, which is too little to rank them. The order that can't be ranked against this one has a net moment. In r²SCAN itself, the best order with opposed spins lies 24 meV per Ti below parallel spins.", "This state shifts atoms by up to 0.03 Å, which is averaged out in the structure above.", "r²SCAN had relaxed the crystal to 20.48 Å³ per atom.", "Band gap (r²SCANh): none, so it is a metal."]}, "run_times": {"this_calculation": ["r²SCAN single point, 10 runs: from 6 s (7 atoms, 243 k-points, light settings) to 20 s (14 atoms, 144 k-points, spin-polarised, light settings) on 4 vCPUs, summing to 2.2 min.", "r²SCAN single point, 10 runs (spin-polarised): from 9 s (14 atoms, 144 k-points, light settings) to 48 s (28 atoms, 144 k-points) on 16 vCPUs (AMD EPYC), summing to 3.0 min.", "r²SCAN relaxation, 3 runs (spin-polarised): from 10 s (7 atoms, 243 k-points, 5 steps) to 36 s (28 atoms, 75 k-points, 5 steps) on 16 vCPUs (AMD EPYC), summing to 72 s.", "r²SCANh single point, 2 runs (28 atoms, 18 k-points, spin-polarised): 9.9 to 12 min each on 32 vCPUs.", "r²SCANh single point, 2 runs (7 atoms, 72 k-points, spin-polarised): 2.1 to 2.6 min each on 16 vCPUs.", "PBEsol+U single point, 4 runs (spin-polarised): from 10 s (7 atoms, 25 k-points) to 28 s (28 atoms, 9 k-points) on 4 vCPUs (Intel Xeon), summing to 74 s.", "PBEsol+U search for the lowest filling of the orbitals, 2 runs (spin-polarised, light settings): 22 s (7 atoms, 25 k-points) and 3.0 min (28 atoms, 9 k-points) on 4 vCPUs (Intel Xeon).", "r²SCANh relaxation (28 atoms, 18 k-points, spin-polarised, 4 steps): 15 min on 32 vCPUs (AMD EPYC).", "r²SCANh relaxation (7 atoms, 72 k-points, spin-polarised, 6 steps): 3.2 min on 16 vCPUs (AMD EPYC).", "Together these used 23 vCPU-hours."]}}